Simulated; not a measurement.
{"formula": "Ag2SnTe3", "space_group": "Cmc2_1", "property": "surface energy and band edges", "of": {"face": "(2 0 1)", "terminations": ["Sn, with Te at 0.59 Å and Te at 1.35 Å beneath it as cut", "Ag, with Te at 1.00 Å beneath it as cut"]}, "method": {"name": "r²SCAN+rVV10 on a slab", "program": "dft"}, "notes": ["The cut isn't flat, but goes round some atoms.", "The cut breaks 6.3 Ag–Te (2.76 to 2.79 Å) and 2.5 Sn–Te (2.73 to 2.86 Å) bonds per nm², for the two new faces together.", "The slab's two sides differ, so its energy and stress are their means, and any pair of numbers is in the order of the terminations.", "The slab is bare and stoichiometric. A learned potential (PET-OMat) chose its cut and starting positions, from which r²SCAN+rVV10 relaxed it, with its middle held.", "The values leave out spin–orbit coupling.", "The remaining notes are on the crystal's structure and ground state.", "The ground state's two gaps alone don't show whether spin–orbit coupling has inverted the bands.", "r²SCAN+rVV10 puts Cu's and Ag's filled d levels too high, so such a compound's gap is typically 0.6 to 1.1 eV too narrow, and can close.", "With spin–orbit coupling a gap in r²SCAN+rVV10 is usually too narrow, unless the bands are inverted, so it needn't be nearer the real one than the gap without."], "caution": "Some of these results are doubtful; see the notes after them.", "values": {"mean_surface_energy_J_per_m2": null, "ionisation_energy_eV": null, "electron_affinity_eV": null}, "structure": {"cell": {"a": 13.549, "b": 7.816, "c": 7.472}, "sites": [["Ag", "8b", 0.1654, 0.1611, 0], ["Sn", "4a", 0, 0.3297, 0.4764], ["Te", "4a", 0, 0.3265, 0.8597], ["Te", "8b", 0.1693, 0.17, 0.369]], "relaxed_in": "r²SCAN+rVV10", "starting_structure": "a calculated one from the Open Quantum Materials Database", "slab": {"atoms": 36, "thickness_A": 15.1, "surface_cell": {"a": 7.82, "b": 10.82, "gamma": 68.8}}}, "ground_state": {"method": "r²SCAN+rVV10", "program": "dft", "energy_above_hull_meV_per_atom": 48, "magnetic_order": "none"}, "notes_on_the_results": {"notes": ["More than 3.5 Å below the face, neighbouring atoms move 0.5 Å against each other as the slab relaxes, so it may no longer be a piece of this crystal. So its figures are unreliable, and none is given as a value.", "The remaining notes are on the crystal's structure and ground state.", "Another structure of this formula, one built by analogy in space group Cc, lies 9 meV per atom below the crystal."], "on_the_method": {"known_error": "None applies, since it gives no value."}}, "run_times": {"this_property": ["The learned potential PET-OMat, first guess at the structure, which DFT may not use (12 atoms): 13 s on 4 vCPUs (AMD EPYC).", "The learned potential PET-OMat, screening and relaxations of candidate slabs, 4 runs (at most 128 atoms): from 49 s (1 face) to 7.2 min (12 faces) on 16 vCPUs (AMD EPYC), summing to 11 min.", "r²SCAN+rVV10 relaxation in a fixed cell, 8 runs (cell with vacuum): from 31 s (24 atoms, 9 k-points, 9 steps) to 2.1 min (36 atoms, 20 k-points, 5 steps) on 16 vCPUs (AMD EPYC), summing to 8.1 min.", "r²SCAN+rVV10 single point, 16 runs: from 15 s (24 atoms, 9 k-points, cell with vacuum) to 2.9 min (48 atoms, 35 k-points, cell with vacuum) on 16 vCPUs, summing to 17 min.", "r²SCAN+rVV10 single point, 5 runs: from 22 s (12 atoms, 80 k-points) to 41 s (12 atoms, 84 k-points) on 4 vCPUs (AMD EPYC), summing to 2.4 min.", "r²SCAN+rVV10 single point with band energies, 3 runs (36 atoms, 16 k-points, bands at 16 k-points, cell with vacuum): 52 to 96 s each on 16 vCPUs (AMD EPYC), summing to 3.5 min.", "r²SCAN+rVV10 single point with band energies, 2 runs (12 atoms, bands at 1 k-point): 15 s (36 k-points) and 19 s (60 k-points) on 4 vCPUs (AMD EPYC).", "HSE06 single point with band energies (12 atoms, 36 k-points, bands at 3 k-points): 47 s on 16 vCPUs (AMD EPYC).", "HSE06 single point (12 atoms, 36 k-points): 2.4 min on 16 vCPUs (AMD EPYC).", "HSE06 single point with band energies (12 atoms, 36 k-points, bands at 4 k-points): 74 s on 16 vCPUs (AMD EPYC).", "HSE06 single point, 2 runs (24 atoms, 9 k-points, cell with vacuum): 84 to 98 s each on 16 vCPUs (AMD EPYC).", "Together these used 13 vCPU-hours.", "These runs were for 6 cuts of its faces together."]}}